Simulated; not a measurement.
{"formula": "La2Sb2O7", "space_group": "P1", "property": "refractive index and optical absorption", "method": {"name": "r²SCAN by independent particles, moved to HSE06's gap, without excitons, local fields, phonons or spin–orbit coupling", "program": "dft", "known_error": "In our tests on 54 crystals with direct gaps over 1.2 eV, it missed the refractive index measured below the gap by 3% on average, while Abbe numbers were about a quarter too high, and absorption near the edge was often only half the measured."}, "notes": ["If p, d or f levels of Sb form a band edge, spin–orbit coupling mixes them, which can brighten a weak or forbidden transition, though not one that parity forbids, and can shrink the spread between polarisations. r²SCAN misplaces the f levels of La, so the transitions from or to them are unreliable.", "The onsets share the error of HSE06's gap. In our tests on 31 oxides and halides of Zn, Cd, Ga, In, Ge, Sn or Sb, HSE06's gap was nearly always narrower than the measured one, by 0.55 eV on average.", "The remaining notes are on the crystal's structure and ground state.", "The gap in r²SCAN is typically 20 to 30% too narrow, by our tests."], "values": {"refractive_index_at_long_wavelengths": 2.05, "electronic_permittivity": 4.19, "refractive_index_at_589_nm": 2.1, "refractive_index_at_589_nm_by_polarisation": {"at 31° from b": 2.07, "at 26° from c": 2.11, "at 29° from a": 2.12}, "birefringence_at_long_wavelengths": 0.045, "birefringence_at_589_nm": 0.05, "abbe_number": 27, "onset_of_direct_absorption_at_1_per_μm_eV": 3.82, "onset_above_band_gap_eV": 0.79, "onset_of_direct_absorption_at_10_per_μm_eV": 4.61, "direct_absorption_at_589_nm_per_μm": 0, "efficiency_of_an_ideal_solar_cell_0.5_μm_thick_by_direct_absorption_percent": 0.2}, "structure": {"cell": {"a": 3.983, "b": 6.717, "c": 6.723, "alpha": 67.55, "beta": 89.4, "gamma": 89.16}, "sites": [["La", "1a", 0, 0, 0], ["La", "1a", 0.4742, 1.0133, 0.4867], ["Sb", "1a", 0.6052, 0.5113, 0.0376], ["Sb", "1a", 0.9685, 0.5197, 0.5273], ["O", "1a", 0.4677, 0.536, 0.5284], ["O", "1a", 0.4955, 0.077, 0.125], ["O", "1a", 0.5267, 0.8167, 0.8637], ["O", "1a", 0.9572, 0.4474, 0.8488], ["O", "1a", 0.9695, 0.5961, 0.2044], ["O", "1a", 0.9776, 0.8335, 0.4511], ["O", "1a", 0.978, 0.2077, 0.5879]], "relaxed_in": "r²SCAN", "starting_structure": "a calculated one from the Alexandria database"}, "ground_state": {"method": "r²SCAN", "program": "dft", "energy_above_hull_meV_per_atom": 76, "magnetic_order": "none"}, "notes_on_the_results": {"notes": ["Every transition is moved up by 0.80 eV, which makes the least direct gap 3.76 eV, as in HSE06. The band gap in HSE06 is 3.03 eV, and without phonons nothing is absorbed between the two.", "The transition across r²SCAN's least direct gap, at Γ, is weak: its Kane energy 2|p|²/m is 0.07 eV, as a mean over polarisations. No transition at that point up to 3.0 eV higher has a mean Kane energy of 1 eV.", "Some polarisation reaches 1 per μm at 3.79 eV, and at 4.27 eV all of them do, a spread of 0.48 eV. The first polarisation lies at 36° from b and the last at 46° from b, 45° apart.", "Up to 11 eV, the mean ε₂, smoothed by 0.1 eV, has peaks of 4.9 at 7.5 eV and 5.0 at 9.4 eV.", "Sunlight (AM1.5G) offers 1.7 mA/cm² above the band gap of 3.03 eV, of which a film 500 nm thick on a mirror, with no reflection at its front, absorbs 0.1 by direct transitions. With only the radiative loss of a perfect absorber with that gap, a film's efficiency would be 0.2%. With so indirect a gap a real film also absorbs with a phonon's help, as silicon does, and could be far more efficient."]}, "run_times": {"this_property": ["HSE06 single point with band energies (11 atoms, 54 k-points, bands at 4 k-points): 19 s on 16 vCPUs (AMD EPYC).", "r²SCAN single point with independent-particle optics (11 atoms, 120 k-points, 60-point k-mesh for the optics, 107 bands, k·p interpolation between the k-points): 67 s on 4 vCPUs (AMD EPYC).", "r²SCAN single point with independent-particle optics (11 atoms, 120 k-points, 1 k-point for the optics, 43 empty bands): 43 s on 4 vCPUs (AMD EPYC).", "Together these used 12 vCPU-minutes."]}}